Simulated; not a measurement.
{"formula": "K2Al2O(OH)6", "space_group": "Aea2", "property": "electric field gradients and quadrupole couplings", "method": {"name": "r²SCAN", "program": "dft", "known_error": "In our tests on 74 crystals, 83 quadrupole couplings of various elements lay typically 10% from the measured ones, and within 25% four times in five, though small ones can be far off."}, "notes": ["The gradients are for atoms at rest. Vzz is the tensor's principal value of largest size. A coupling is the size of eQVzz/h, for the isotope's tabulated quadrupole moment Q (Stone, IAEA, INDC(NDS)-0833, 2021). A site's number counts its element's sites in the structure's order.", "Our tests had no ²H. Where water or a CH₃, NH₃ or NH₄ group turns, a measured coupling is an average, and can be far smaller.", "The remaining notes are on the crystal's structure and ground state.", "The gap in r²SCAN is typically 20 to 30% too narrow, by our tests."], "caution": "Some of these results are doubtful; see the notes after them.", "structure": {"cell": {"a": 10.092, "b": 7.53, "c": 9.983}, "sites": [["K", "8b", 0.1988, 0.03, 0], ["Al", "8b", 0.0063, 0.2099, 0.263], ["O", "4a", 0, 0, 0.195], ["O", "8b", 0.0663, 0.2218, 0.429], ["O", "8b", 0.1207, 0.3338, 0.164], ["O", "8b", 0.147, 0.1769, 0.7569], ["H", "8b", 0.0086, 0.1816, 0.5002], ["H", "8b", 0.1278, 0.4578, 0.1938], ["H", "8b", 0.2257, 0.2407, 0.7262]], "relaxed_in": "r²SCAN", "starting_structure": "a calculated one from the Open Quantum Materials Database"}, "values": {"sites": {"K": {"Vzz_1e21_V_per_m2": -1.87, "asymmetry": 0.83, "isotope": "39K", "quadrupole_coupling_size_MHz": 2.73, "highest_NQR_line_MHz": 1.51}, "Al": {"Vzz_1e21_V_per_m2": -1.15, "asymmetry": 0.51, "Vzz_axis": "towards a neighbouring O", "isotope": "27Al", "quadrupole_coupling_size_MHz": 4.07, "highest_NQR_line_MHz": 1.17}, "O1": {"Vzz_1e21_V_per_m2": 2.85, "asymmetry": 0.18, "isotope": "17O", "quadrupole_coupling_size_MHz": 1.77, "highest_NQR_line_MHz": 0.527}, "O2": {"Vzz_1e21_V_per_m2": 12.3, "asymmetry": 0.26, "isotope": "17O", "quadrupole_coupling_size_MHz": 7.61, "highest_NQR_line_MHz": 2.25}, "O3": {"Vzz_1e21_V_per_m2": 10.1, "asymmetry": 0.25, "isotope": "17O", "quadrupole_coupling_size_MHz": 6.28, "highest_NQR_line_MHz": 1.86}, "O4": {"Vzz_1e21_V_per_m2": 10.8, "asymmetry": 0.38, "isotope": "17O", "quadrupole_coupling_size_MHz": 6.71, "highest_NQR_line_MHz": 1.96}, "H1": {"Vzz_1e21_V_per_m2": 4.11, "asymmetry": 0.03, "isotope": "2H", "quadrupole_coupling_size_MHz": 0.284, "highest_NQR_line_MHz": 0.215}, "H2": {"Vzz_1e21_V_per_m2": 3.32, "asymmetry": 0.07, "isotope": "2H", "quadrupole_coupling_size_MHz": 0.229, "highest_NQR_line_MHz": 0.176}, "H3": {"Vzz_1e21_V_per_m2": 3.56, "asymmetry": 0.04, "isotope": "2H", "quadrupole_coupling_size_MHz": 0.246, "highest_NQR_line_MHz": 0.187}}}, "ground_state": {"method": "r²SCAN", "program": "dft", "energy_above_hull_meV_per_atom": 0, "magnetic_order": "none"}, "notes_on_the_results": {"notes": ["By Löwdin's projections, Al's p orbital along the axis of Vzz holds 0.40 electrons, and the two across it 0.40 each on average. These counts move charge from anions to cations, so they compare only between sites with like neighbours, and to about 0.03 electron. In our tests an imbalance of under 0.2 electron followed the gradient poorly.", "Where the asymmetry is near 1, Vzz's sign and axis say little."]}, "run_times": {"this_property": ["r²SCAN single point with electric field gradients (34 atoms, 96 k-points): 16 s on 16 vCPUs (Intel Xeon).", "r²SCAN single point (34 atoms, 96 k-points): 14 s on 16 vCPUs (AMD EPYC).", "Together these used 8.0 vCPU-minutes."]}}